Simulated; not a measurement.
{"formula": "C14H15NO4", "space_group": "C2/c", "property": "refractive index and optical absorption", "method": {"name": "r²SCAN+rVV10 by independent particles, moved to HSE06's gap, without excitons, local fields, phonons or spin–orbit coupling", "program": "dft", "known_error": "In our tests on three crystals of molecules or rare-gas atoms the refractive index was 6 to 9% too high, partly because their relaxed cells are denser than the measured ones."}, "notes": ["Local fields, which are strong in a molecule or a molecular ion, would lower the index most along its bonds, and can halve the birefringence, though they hardly changed a carbonate's.", "The onsets rest on HSE06's gap, which is too narrow in such crystals, and leave out excitons, which lower a real edge and so take back much of that error, or reverse it. In our two tests, that gap lay 0.3 and 0.4 eV above the measured edge of absorption.", "The remaining notes are on the crystal's structure and ground state.", "In a crystal of molecules, the gap in r²SCAN+rVV10 was typically 35 to 45% narrower than by G₀W₀ in our tests."], "structure": {"cell": {"a": 28.912, "b": 3.709, "c": 11.313, "beta": 94.11}, "sites": [["C", "8f", 0.0689, 0.1186, 0.4877], ["C", "8f", 0.1159, 0.1931, 0.5444], ["C", "8f", 0.1279, 0.1105, 0.6629], ["C", "8f", 0.1488, 0.3463, 0.4749], ["C", "8f", 0.1728, 0.1758, 0.7103], ["C", "8f", 0.1933, 0.4141, 0.5229], ["C", "8f", 0.2055, 0.3269, 0.6407], ["H", "4a", 0, 0, 0], ["H", "8f", 0.0176, 0.2513, 0.6938], ["H", "8f", 0.0232, 0.4289, 0.3002], ["H", "8f", 0.1026, -0.0084, 0.7175], ["H", "8f", 0.1385, 0.4118, 0.3835], ["H", "8f", 0.1822, 0.1058, 0.802], ["H", "8f", 0.2187, 0.4651, 0.9689], ["H", "8f", 0.2405, 0.377, 0.6784], ["O", "8f", 0.0371, 0.0222, 0.5566], ["O", "8f", 0.0615, 0.1476, 0.3787], ["N", "4e", 0, 0.5901, 0.25]], "relaxed_in": "r²SCAN+rVV10", "starting_structure": "a measured one from the Crystallography Open Database"}, "values": {"refractive_index_at_long_wavelengths": 1.76, "electronic_permittivity": 3.09, "refractive_index_at_589_nm": 1.8, "refractive_index_at_589_nm_by_polarisation": {"along b": 1.57, "at 38° from c": 1.85, "at 42° from a": 1.96}, "birefringence_at_long_wavelengths": 0.345, "birefringence_at_589_nm": 0.388, "abbe_number": 23, "onset_of_direct_absorption_at_1_per_μm_eV": 4.68, "onset_above_band_gap_eV": 0.32, "onset_of_direct_absorption_at_10_per_μm_eV": 4.82, "direct_absorption_at_589_nm_per_μm": 0, "efficiency_of_an_ideal_solar_cell_0.5_μm_thick_by_direct_absorption_percent": 0.0}, "ground_state": {"method": "r²SCAN+rVV10", "program": "dft", "energy_above_hull_meV_per_atom": 131, "magnetic_order": "none"}, "notes_on_the_results": {"notes": ["Every transition is moved up by 0.75 eV, which makes the least direct gap 4.68 eV, as in HSE06. The band gap in HSE06 is 4.36 eV, and without phonons nothing is absorbed between the two.", "The transition across r²SCAN+rVV10's least direct gap, at Γ, is weak: its Kane energy 2|p|²/m is 0.92 eV, as a mean over polarisations. The first transition at that point whose mean Kane energy is 1 eV or more lies 0.25 eV higher.", "Some polarisation reaches 1 per μm at 4.68 eV, and at 4.91 eV all of them do, a spread of 0.23 eV. The first polarisation lies at 5° from a and the last perpendicular to the ab plane, 85° apart.", "Up to 12 eV, the mean ε₂, smoothed by 0.1 eV, has peaks of 5.4 at 5.3 eV, 5.8 at 6.1 eV, 1.7 at 7.9 eV and 1.1 at 9.0 eV.", "The remaining notes are on the crystal's structure and ground state.", "Its volume ends 6% smaller than in the measured structure from which it began. The calculation leaves out thermal and zero-point expansion."]}, "run_times": {"this_property": ["HSE06 single point with band energies (68 atoms, 10 k-points, bands at 5 k-points): 60 s on 16 vCPUs (Intel Xeon).", "r²SCAN+rVV10 single point with independent-particle optics (68 atoms, 40 k-points, 20-point k-mesh for the optics, 254 bands, k·p interpolation between the k-points): 56 s on 16 vCPUs (Intel Xeon).", "r²SCAN+rVV10 single point with independent-particle optics (68 atoms, 40 k-points, 1 k-point for the optics, 99 empty bands): 45 s on 16 vCPUs (Intel Xeon).", "Together these used 43 vCPU-minutes."]}}